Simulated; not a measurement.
{"formula": "YTa2N4", "space_group": "Cmcm", "property": "Bader charges", "method": {"name": "r²SCAN, with Bader's analysis of the density", "program": "our DFT code", "known_error": "In our tests on over 100 crystals, our DFT code's and VASP's mean charges of an element differed by 0.01 e in the median, and by about 0.3 e at most, in perchlorates, where our DFT code's match a calculation with all the electrons."}, "notes": ["Sites are numbered by element in the order of the structure's list, and are given only where an element's atoms differ by 0.05 e or more.", "A Bader charge is not an oxidation state: in a salt it's usually smaller, and in an alloy it also counts how the atoms share the space.", "Our own script averages the atoms' charges, and gives any maximum of the density on a bond between two like atoms of a non-metal or metalloid to those atoms.", "Electrons between the atoms, as in an electride, count as an atom's unless the density has a maximum there.", "The values leave out spin–orbit coupling."], "values": {"mean_charges_e": {"Y": 2.03, "Ta": 2.47, "N": -1.74}, "charges_of_unlike_sites_e": {"N1": -1.79, "N2": -1.69, "N3": -1.75}, "mean_basin_volumes_Å3": {"Y": 12.0, "Ta": 10.1, "N": 12.4}}, "structure": {"cell": {"a": 3.115, "b": 10.164, "c": 10.323}, "sites": [["Y", "4c", 0, 0.1166, 0.25], ["Ta", "8f", 0, 0.3711, 0.068], ["N", "4a", 0, 0, 0], ["N", "4c", 0, 0.4437, 0.25], ["N", "8f", 0, 0.2681, 0.6119]], "relaxed_in": "r²SCAN", "starting_structure": "a calculated one from the Open Quantum Materials Database"}, "ground_state": {"method": "r²SCAN", "program": "our DFT code", "energy_above_hull_meV_per_atom": 0, "magnetic_order": "none"}, "run_times": {"this_property": ["Our DFT code, r²SCAN single point with Bader charges (14 atoms, 576 k-points): 12 s on 16 vCPUs (AMD EPYC)."]}}